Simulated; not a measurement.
{"formula": "Ca2Y2Rh3", "space_group": "R-3m", "property": "orbital make-up of the electronic states", "method": {"name": "r²SCAN, with Löwdin's projections of the states", "program": "our DFT code", "known_error": "In our tests on 61 crystals, our DFT code and VASP agreed within 0.05 eV on a centre and 1 point on a share nine times in ten, but another choice of orbitals often changes a share by 10 to 60% of itself, and typically moves a centre by 0.1 eV, or by 0.3 for an early metal's d and 0.7 for a metal's p."}, "notes": ["Our DFT code projects the states on free atoms' orbitals, made orthogonal by Löwdin's method, and our own script averages over energy, so counts and shares are approximate.", "A shell's centre is the mean energy of the middle 80% of its filled states, over all its element's atoms, and its marks are the means around their 10% and 90% points. Its count includes its share of the bonds, so a formally empty shell has one too.", "Energies are from the Fermi level, and states are counted down to −12 eV, or −17 for Y 4d. A shell may have gaps between its marks, so its centre is a mean and needn't be a level. Weight in a distant band can pull a mark far out, and the centre too.", "Densities of states are of both spins, and are converged to about 5%, except beside narrow peaks and in dips. Those at the Fermi level are averaged over about 0.1 eV, so beside a steep edge they take in its tail.", "The rest of the states lies in shells that aren't named, such as most elements' outer s, or in no orbital, as between the atoms. Most metals' empty p shells aren't projected on, so their neighbours' counts and shares take in part of that weight.", "The empty d shell of Ca is projected on for the shares, and not for the counts.", "The d shells of Ca and Y are wide enough to take in part of the neighbours' states, so their weight in the filled states and at the Fermi level can be too high."], "structure": {"cell": {"a": 4.768, "c": 24.442}, "sites": [["Ca", "6c", 0, 0, 0.126], ["Y", "6c", 0, 0, 0.3757], ["Rh", "3a", 0, 0, 0], ["Rh", "6c", 0, 0, 0.2586]], "relaxed_in": "r²SCAN", "starting_structure": "a calculated one from the Alexandria database"}, "values": {"filled_shells": {"Y 4d": {"electrons_per_atom": 2.0, "centre_eV": -2.18, "lower_mark_eV": -3.2, "upper_mark_eV": -0.5}, "Rh 4d": {"electrons_per_atom": 8.7, "centre_eV": -1.93, "lower_mark_eV": -2.9, "upper_mark_eV": -1.0}}, "states_at_the_fermi_level_per_eV_per_atom": 0.44, "mean_states_per_eV_per_atom_in_ranges_from_the_fermi_level": {"−1.5 to 0 eV": 1.01, "−0.3 to 0 eV": 0.47, "0 to 0.3 eV": 0.4, "0 to 1.5 eV": 0.47}, "shares_at_the_fermi_level_percent": {"Y 4d": 27, "Rh 4d": 23, "Ca 3d": 22, "the rest": 28}, "states_at_the_fermi_level_per_eV_per_atom_of_its_element": {"Ca 3d": 0.34, "Y 4d": 0.42, "Rh 4d": 0.24}}, "ground_state": {"method": "r²SCAN", "program": "our DFT code", "energy_above_hull_meV_per_atom": 54, "magnetic_order": "none"}, "notes_on_the_results": {"notes": ["Within 1.5 eV of the Fermi level the density of states, per eV and atom and averaged over about 0.1 eV, is highest (1.91) at the lower end of that range. Within 1.5 eV of the Fermi level it is lowest (0.35) at +0.25 eV."]}, "run_times": {"this_property": ["Our DFT code, r²SCAN single point with density of states, 2 runs (7 atoms, 9×9×9 k-mesh, 16×16×16 k-mesh for the density of states): 20 to 25 s each on 16 vCPUs (AMD EPYC).", "Of these, the runs added for the analysis of the shells (methods run: r²SCAN) used 6.7 vCPU-minutes.", "Of these, the runs added for the analysis of the Fermi level (methods run: r²SCAN) used 5.3 vCPU-minutes.", "A calculation may also rest on runs that weren't added for it."]}}